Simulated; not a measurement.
{"formula": "B8O", "space_group": "Pm", "property": "spin–orbit splittings at the band edges", "method": {"name": "r²SCAN with spin–orbit coupling", "program": "dft", "known_error": "In our tests on 11 semiconductors with no atom heavier than tellurium, r²SCAN's split-off energies were typically 5% under the measured ones (in Carrier and Wei, arXiv:cond-mat/0403409), while its gaps are usually too narrow, and its spin splittings have had only one test against measurement (Sakano et al., arXiv:1205.3005)."}, "notes": ["The bands, and so the gap, were made self-consistent with spin–orbit coupling, with no atom moved.", "Coordinates of k are in the reciprocal axes of the conventional cell.", "The remaining notes are on the crystal's structure and ground state.", "The gap in r²SCAN is typically 20 to 30% too narrow, by our tests."], "values": {"r²SCAN_gap_without_the_coupling_eV": 2.19, "r²SCAN_gap_with_the_coupling_eV": 2.19, "valence_top_at": "zone-boundary point k = (0.5, 0.5, 0)", "conduction_bottom_at": "zone-boundary point k = (0.5, 0.5, −0.5)", "valence_spin_splitting_meV": 0, "valence_spin_splitting_coefficient_α_eV_Å": "under 0.05", "conduction_spin_splitting_meV": 0, "conduction_spin_splitting_coefficient_α_eV_Å": "under 0.05"}, "structure": {"cell": {"a": 5.121, "b": 5.3, "c": 7.338, "beta": 92.4}, "sites": [["B", "1a", 0, 0, 0], ["B", "1a", 0.2106, 0, 0.2024], ["B", "1a", 0.4521, 0, 0.7972], ["B", "1a", 0.6708, 0, 0.9961], ["B", "1b", 0.156, 0.5, 0.5068], ["B", "1b", 0.4852, 0.5, 0.5048], ["B", "1b", 0.6804, 0.5, 0.72], ["B", "1b", 0.9502, 0.5, 0.3018], ["B", "2c", 0.1636, 0.169, 0.8324], ["B", "2c", 0.1951, 0.2651, 0.0609], ["B", "2c", 0.4758, 0.2799, 0.9285], ["B", "2c", 0.5044, 0.1698, 0.1641], ["B", "2c", 0.6579, 0.3337, 0.3352], ["B", "2c", 0.681, 0.2391, 0.5662], ["B", "2c", 0.9648, 0.2373, 0.443], ["B", "2c", 0.986, 0.3345, 0.6756], ["O", "1a", 0.0869, 0, 0.3827], ["O", "1a", 0.5645, 0, 0.6191], ["O", "1b", 0.0735, 0.5, 0.1232]], "relaxed_in": "r²SCAN", "starting_structure": "a calculated one from the Materials Project"}, "ground_state": {"method": "r²SCAN", "program": "dft", "energy_above_hull_meV_per_atom": 20, "magnetic_order": "none"}, "notes_on_the_results": {"notes": ["Without the coupling, neither edge is a threefold level that lies clear of the other bands, so no split-off energy is given.", "Spins at the valence edge: the band's two branches lie within 1 meV of each other. Near the zone-boundary point k = (0.5, 0.5, 0) they have no splitting that is linear in k, or one with a coefficient under 0.05 eV Å.", "Spins at the conduction edge: the band's two branches lie within 1 meV of each other. Near the zone-boundary point k = (0.5, 0.5, −0.5) they have no splitting that is linear in k, or one with a coefficient under 0.05 eV Å."]}, "run_times": {"this_property": ["r²SCAN+SOC single point with band energies (27 atoms, 48 k-points, with a search for the band edges over many further k-points): 47 s on 16 vCPUs (AMD EPYC)."]}}